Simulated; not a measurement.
{"formula": "Ba5Zn", "space_group": "C2/m", "property": "electric field gradients and quadrupole couplings", "method": {"name": "r²SCAN", "program": "dft", "known_error": "These runs use the DFT code's usual PAW data, as the ground state did."}, "notes": ["The gradients are for atoms at rest. Vzz is the tensor's principal value of largest size. A coupling is the size of eQVzz/h, for the isotope's tabulated quadrupole moment Q (Stone, IAEA, INDC(NDS)-0833, 2021). A site's number counts its element's sites in the structure's order.", "The gradients are those of the magnetic state, whose order, uneven filling of the orbitals or slight distortion can give a site a gradient or an asymmetry that the structure's symmetry forbids. Where it makes a site's atoms differ, the largest is given. An NQR line leaves out the hyperfine field of that order, which would split it.", "The remaining notes are on the crystal's structure and ground state.", "r²SCAN can give a metal moments that are too large, or that the real one lacks, and can choose the wrong order."], "caution": "Some of these results are doubtful; see the notes after them.", "structure": {"cell": {"a": 15.238, "b": 4.314, "c": 10.99, "beta": 115.03}, "sites": [["Ba", "2a", 0, 0, 0], ["Ba", "4i", 0.3344, 0, 0.2287], ["Ba", "4i", 0.3774, 0, 0.6191], ["Zn", "2c", 0, 0, 0.5]], "relaxed_in": "r²SCAN", "starting_structure": "a calculated one from the Alexandria database"}, "values": {"sites": {"Ba1": {"Vzz_1e21_V_per_m2": -3.25, "asymmetry": 0.58, "isotope": "137Ba", "quadrupole_coupling_size_MHz": 18.6, "highest_NQR_line_MHz": 9.78}, "Ba2": {"Vzz_1e21_V_per_m2": 1.9, "asymmetry": 0.71, "isotope": "137Ba", "quadrupole_coupling_size_MHz": 10.8, "highest_NQR_line_MHz": 5.85}, "Ba3": {"Vzz_1e21_V_per_m2": 8.48, "asymmetry": 0.44, "isotope": "137Ba", "quadrupole_coupling_size_MHz": 48.4, "highest_NQR_line_MHz": 25.0}, "Zn": {"Vzz_1e21_V_per_m2": -1.88, "asymmetry": 0.5, "Vzz_axis": "at 87° to its shortest bond (to Ba)", "isotope": "67Zn", "quadrupole_coupling_size_MHz": 5.53, "highest_NQR_line_MHz": 1.59}}}, "ground_state": {"method": "r²SCAN", "program": "dft", "energy_above_hull_meV_per_atom": null, "magnetic_order": "ferromagnetic"}, "notes_on_the_results": {"notes": ["At Ba1, Ba2 and Ba3, a coarser mesh of k-points may change the gradient by up to a quarter, or by 0.04 × 10²¹ V/m² where it is small.", "The remaining notes are on the crystal's structure and ground state.", "We don't give the energy above the hull, which is in doubt."]}, "run_times": {"this_property": ["r²SCAN single point with electric field gradients (6 atoms, 1,458 k-points, spin-polarised): 5.9 min on 16 vCPUs (Intel Xeon).", "r²SCAN single point with electric field gradients on a coarser k-mesh as a check (6 atoms, 735 k-points, spin-polarised): 92 s on 16 vCPUs (Intel Xeon).", "Together these used 2.0 vCPU-hours."]}}